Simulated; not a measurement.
{"formula": "ZrNiGe", "space_group": "F-43m", "property": "Pockels effect", "method": {"name": "r²SCAN perturbation theory for χ⁽²⁾, the Raman tensors, the Born charges and the vibrations at Γ, in a clamped cell at 0 K and at low optical frequency", "program": "The DFT code, with our own scripts for combining those by Veithen, Gonze and Ghosez's formula", "known_error": "In our tests on three crystals whose gaps in r²SCAN are under 1.5 eV, CdSe's r was 0.9 times the measured one, GaAs's 1.4 times, and CuCl's had the wrong sign."}, "notes": ["r is in Voigt's notation, with x, y and z along a, b and c. Symmetry gives the entries that aren't listed, and all change sign in the inverted crystal.", "Each largest value is over all polarisations of the light and directions of the field. The field's sense, which isn't given, is the one that makes r positive, and its parts' signs follow that.", "A field E changes the refractive index n by −n³rE/2.", "A direction in square brackets is a lattice vector's.", "The remaining notes are on the crystal's structure and ground state.", "In an intermetallic compound, boride, carbide or silicide of a transition metal, the gap in r²SCAN can be too wide as well as too narrow."], "values": {"largest_r_pm_per_V": 1.76, "largest_n3r_pm_per_V": 139, "largest_n3r_over_the_permittivity_along_the_field_pm_per_V": 5.97, "of_the_largest_r": {"light_polarised": "along [111]", "field": "along [111]", "electrons_part_pm_per_V": 2.36, "ions_part_pm_per_V": -0.6, "clamped_permittivity_along_the_field": 23.3, "vibrations_that_give_most": [{"frequency_cm-1": 249, "part_pm_per_V": -0.65, "kinetic_energy": "58% on Ni and 42% on Zr"}]}, "r_pm_per_V": {"r41": 1.53}, "electrons_parts_pm_per_V": {"r41": 2.04}, "ions_parts_pm_per_V": {"r41": -0.52}, "refractive_index": 4.292}, "structure": {"cell": {"a": 5.856}, "sites": [["Zr", "4a", 0, 0, 0], ["Ni", "4c", 0.25, 0.25, 0.25], ["Ge", "4b", 0.5, 0.5, 0.5]], "relaxed_in": "r²SCAN", "starting_structure": "a guess, made by putting other elements into another crystal's structure, and relaxing or resizing it with learned potentials"}, "ground_state": {"method": "r²SCAN", "program": "dft", "energy_above_hull_meV_per_atom": 0, "magnetic_order": "none"}, "notes_on_the_results": {"notes": ["The electrons' response keeps r²SCAN's own gap, which is about 0.8 eV on its k-mesh, though a mesh can miss the band edges. The cell is clamped, as above its acoustic resonances, so the part that a piezoelectric strain adds is left out.", "The product n³r is largest for about the same light and field as r.", "The ratio of n³r to the clamped permittivity along the field is largest for about the same light and field as r."]}, "run_times": {"this_property": ["r²SCAN DFPT Raman tensors and χ⁽²⁾ with their ground state (3 atoms, 6×6×6 k-mesh, 9×9×9 k-mesh for the density and further k-points of its own for the field's response): 53 s on 16 vCPUs (Intel Xeon).", "r²SCAN DFPT Γ-point phonons, permittivity and Born charges with their ground state (3 atoms, 432 k-points, further k-points of its own for the field's response): 23 s on 4 vCPUs (Intel Xeon).", "Together these used 16 vCPU-minutes."]}}